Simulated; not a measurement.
{"material": "amorphous Si₆₀Al₂₉Zr₁₁ oxide", "family": "silicate glasses and oxynitrides", "design": {"base": "Si", "second": "Zr", "second_percent": 11, "third": "Al", "third_percent": 29, "fourth": null, "fourth_percent": 0, "nitrogen": 0}, "nominal_atomic_percent": {"Al": 10.16, "O": 64.97, "Si": 21.02, "Zr": 3.85}, "method": "One cell of this glass, which learned potentials quenched from the melt and DFT then relaxed. One cell's values scatter about the glass's. Springs kept the hot anions from pairing. So fast a quench leaves more disorder than a real glass has, and the composition may really crystallise or unmix. VASP then calculated the cells in r²SCAN+rVV10 at one k-point, without spin. A cell counts as relaxed if no force is over 0.15 eV/Å. A learned potential proposes how the ions follow a strain or a field, and directions in which it slides are pinned. That can leave one cell's modulus a fifth too high. The moduli are Voigt's averages, an upper bound. Neighbours are counted within 1.32 times the cation's usual distance to its three nearest anions, and their means are over the cations. The mean bond length averages each kind of bond's median. The formation energy is from the elements' crystals and molecules, whose runs had their own cutoff and k-meshes, with no correction. The electrons' responses are plain r²SCAN's. The spectrum is of independent electrons on a finer mesh, with the empty bands raised by HSE06's shift. Tauc's line is fitted where α is 30,000 to 200,000 per cm, and no gap is given where it ends well below the cells' lowest transitions. The index is at 633 nm, from ε∞ in a finite field, with that spectrum's dispersion.", "check_against_measurements": {"summary": "Against measurements on dense films and bulk glasses of oxides and oxynitrides, this method's mean error, and its root-mean-square error in a change, were: density 1% low and 5% (45 cases); Young's modulus 18% low and 21% (29 cases); index 1% high and 3% (34 cases); dielectric constant κ 3% low and 37% (76 cases); Tauc gap 13% low and 23% (31 cases, and 1 with no value). Over amorphous materials of all sorts, they were 1% high and 2% for 50 bond lengths, and 1% high and 13% for 53 coordination numbers. No formation energy or thermal conductivity was compared.", "properties": {"density": {"bar": "met", "least_change_taken_as_resolved": "12%"}, "Young's modulus": {"bar": "missed, with an error in a change of 21% (23% among films), against a bar of 11% and 64% for predicting no change", "least_change_taken_as_resolved": "26%"}, "refractive index": {"bar": "missed, with an error in a change of 4.1% among films, against a bar of 3.5% and 19% for predicting no change", "least_change_taken_as_resolved": "7%"}, "dielectric constant κ": {"bar": "missed, with an error in a change of 37% (45% among films), against a bar of 15% and 90% for predicting no change", "least_change_taken_as_resolved": "57%"}, "Tauc gap": {"bar": "missed, with an error in a change of 23%, against a bar of 9% and 39% for predicting no change", "least_change_taken_as_resolved": "26%"}, "mean bond length": {"bar": "missed, with an error in a change of 2.7% among films, against a bar of 2% and 22% for predicting no change", "least_change_taken_as_resolved": "4%"}, "mean coordination number": {"bar": "missed, with an error in a change of 13% (15% among films), against a bar of 10% and 69% for predicting no change", "least_change_taken_as_resolved": "17%"}}}, "atoms_in_the_cell": {"Al": 10, "O": 65, "Si": 21, "Zr": 4}, "density_g_per_cm3": 2.703, "youngs_modulus_gpa": 78.471, "mean_coordination": 4.257, "mean_bond_length_angstrom": 1.752, "formation_energy_ev_per_atom": -3.071, "bulk_modulus_gpa": 48.741, "shear_modulus_gpa": 31.856, "failures": [], "structure_from_the_learned_potential": {"cubic_cell_side_angstrom": 11.154, "positions_angstrom": {"Al": [[8.427, 7.226, 3.391], [2.51, 0.531, 5.702], [4.974, 4.973, 1.298], [4.931, 2.769, 8.57], [11.072, 4.262, 0.804], [3.635, 5.892, 4.109], [7.276, 9.588, 8.253], [2.136, 4.322, 2.569], [0.622, 6.622, 10.119], [0.456, 8.766, 3.426]], "O": [[4.619, 4.55, 4.75], [8.433, 1.428, 10.831], [10.986, 9.718, 8.644], [3.291, 7.463, 0.666], [3.216, 2.075, 5.403], [0.112, 4.073, 2.638], [2.134, 0.711, 7.479], [2.398, 9.881, 1.196], [7.274, 0.886, 5.737], [3.037, 10.111, 5.236], [2.239, 5.132, 6.785], [6.841, 10.695, 9.546], [0.964, 8.089, 10.932], [6.523, 4.541, 2.262], [9.507, 10.9, 4.917], [7.922, 7.957, 0.204], [0.48, 3.42, 5.798], [5.971, 8.706, 7.535], [10.535, 1.092, 9.191], [11.094, 5.943, 5.756], [10.534, 7.143, 8.97], [9.632, 1.576, 6.739], [6.356, 3.307, 9.342], [0.283, 10.923, 0.091], [8.858, 3.822, 4.183], [9.219, 10.211, 10.376], [3.85, 1.597, 9.402], [5.231, 1.884, 7.131], [5.616, 2.335, 4.443], [7.803, 5.612, 8.787], [9.026, 3.327, 9.189], [3.7, 4.037, 8.799], [1.72, 4.33, 0.82], [4.413, 3.559, 0.459], [1.842, 5.699, 9.371], [5.423, 6.185, 0.138], [2.361, 1.375, 0.614], [7.563, 6.364, 4.645], [1.321, 7.793, 2.36], [7.851, 4.803, 11.066], [5.534, 8.731, 0.804], [7.385, 10.511, 1.009], [1.263, 3.279, 8.502], [8.709, 6.034, 2.119], [10.148, 7.795, 4.034], [1.175, 8.285, 5.148], [10.836, 2.803, 11.063], [4.205, 10.401, 8.136], [0.758, 0.756, 5.364], [4.432, 8.081, 9.561], [2.322, 10.718, 9.851], [8.494, 10.364, 7.287], [7.531, 8.526, 2.723], [1.958, 5.165, 4.239], [10.539, 5.691, 11.042], [9.046, 3.476, 1.708], [0.268, 10.436, 3.245], [3.275, 8.226, 7.118], [7.009, 3.551, 6.243], [3.187, 2.995, 3.046], [3.652, 7.508, 4.642], [10.135, 8.264, 6.623], [10.363, 1.73, 3.379], [8.474, 8.316, 8.725], [3.676, 5.47, 2.414]], "Si": [[7.086, 8.918, 1.238], [7.652, 4.169, 9.478], [8.714, 0.349, 6.204], [10.792, 0.402, 4.192], [7.996, 4.728, 1.54], [2.892, 8.555, 5.569], [10.884, 7.486, 5.486], [6.287, 2.118, 5.969], [9.69, 2.202, 10.142], [10.004, 8.492, 8.201], [10.635, 10.72, 9.873], [1.139, 4.853, 5.626], [9.906, 3.248, 3.123], [4.485, 8.795, 8.105], [7.868, 11.049, 10.722], [1.987, 8.311, 0.988], [4.078, 2.957, 4.375], [4.719, 7.616, 11.103], [1.89, 11.059, 0.232], [3.167, 0.295, 8.71], [2.251, 4.584, 8.312]], "Zr": [[7.001, 4.544, 4.548], [0.333, 1.975, 7.168], [2.829, 3.031, 10.794], [8.761, 6.694, 10.166]]}}, "structure_relaxed_by_dft": {"cubic_cell_side_angstrom": 11.163, "positions_angstrom": {"Al": [[8.437, 7.241, 3.397], [2.506, 0.532, 5.698], [4.979, 4.966, 1.296], [4.932, 2.777, 8.589], [11.063, 4.273, 0.824], [3.636, 5.895, 4.115], [7.284, 9.59, 8.252], [2.142, 4.329, 2.571], [0.616, 6.625, 10.139], [0.461, 8.764, 3.429]], "O": [[4.612, 4.55, 4.765], [8.473, 1.421, 10.84], [11.003, 9.722, 8.642], [3.294, 7.458, 0.656], [3.212, 2.077, 5.412], [0.124, 4.077, 2.661], [2.132, 0.714, 7.473], [2.42, 9.891, 1.177], [7.286, 0.893, 5.747], [3.02, 10.115, 5.243], [2.219, 5.152, 6.79], [6.861, 10.702, 9.546], [0.964, 8.098, 10.942], [6.532, 4.536, 2.258], [9.51, 10.912, 4.911], [7.927, 7.97, 0.207], [0.479, 3.416, 5.787], [5.969, 8.726, 7.531], [10.574, 1.093, 9.203], [11.086, 5.939, 5.748], [10.547, 7.153, 8.983], [9.647, 1.56, 6.758], [6.368, 3.302, 9.352], [0.269, 10.919, 0.114], [8.847, 3.811, 4.167], [9.236, 10.211, 10.367], [3.824, 1.617, 9.404], [5.235, 1.886, 7.149], [5.615, 2.334, 4.457], [7.818, 5.612, 8.795], [9.047, 3.328, 9.205], [3.715, 4.057, 8.779], [1.708, 4.358, 0.831], [4.387, 3.575, 0.434], [1.829, 5.687, 9.39], [5.441, 6.187, 0.145], [2.332, 1.396, 0.619], [7.581, 6.371, 4.652], [1.337, 7.802, 2.362], [7.859, 4.801, 11.076], [5.537, 8.734, 0.811], [7.404, 10.518, 1.003], [1.281, 3.274, 8.509], [8.713, 6.043, 2.13], [10.152, 7.803, 4.029], [1.172, 8.277, 5.152], [10.877, 2.821, 11.062], [4.198, 10.411, 8.171], [0.754, 0.752, 5.364], [4.449, 8.085, 9.572], [2.275, 10.761, 9.85], [8.507, 10.358, 7.287], [7.531, 8.535, 2.732], [1.961, 5.167, 4.242], [10.541, 5.704, 11.063], [9.097, 3.506, 1.69], [0.274, 10.434, 3.24], [3.267, 8.238, 7.137], [7.012, 3.555, 6.251], [3.189, 2.998, 3.049], [3.648, 7.508, 4.656], [10.139, 8.261, 6.629], [10.378, 1.727, 3.372], [8.478, 8.315, 8.728], [3.694, 5.468, 2.422]], "Si": [[7.091, 8.93, 1.244], [7.666, 4.167, 9.489], [8.723, 0.341, 6.208], [10.803, 0.395, 4.185], [8.008, 4.736, 1.541], [2.887, 8.558, 5.582], [10.882, 7.486, 5.486], [6.289, 2.117, 5.982], [9.726, 2.203, 10.153], [10.011, 8.5, 8.206], [10.66, 10.722, 9.88], [1.129, 4.856, 5.623], [9.924, 3.248, 3.129], [4.486, 8.805, 8.117], [7.89, 11.053, 10.726], [1.998, 8.318, 0.984], [4.078, 2.957, 4.382], [4.729, 7.617, 11.114], [1.878, 11.077, 0.24], [3.152, 0.306, 8.715], [2.256, 4.592, 8.314]], "Zr": [[7.002, 4.552, 4.559], [0.342, 1.975, 7.165], [2.786, 3.046, 10.793], [8.767, 6.705, 10.17]]}}, "run_times": ["melt and quench on the learned potential PET-MAD-S 1.6 (with VASP's single points, to correct its pressure), 6 runs (97 to 100 atoms): 4,078 to 9,006 s each on 4 vCPUs (AMD EPYC, Intel Xeon).", "r²SCAN+rVV10 relaxation in VASP, 6 runs (97 to 100 atoms): 207 to 566 s each on 16 vCPUs (AMD EPYC, Intel Xeon).", "r²SCAN response to a field in VASP, 4 runs (100 atoms): 680 to 2,068 s each on 16 vCPUs (AMD EPYC, Intel Xeon).", "r²SCAN+rVV10 force constants in VASP, 4 runs (100 atoms): 500 to 614 s each on 16 vCPUs (AMD EPYC).", "r²SCAN+rVV10 elastic constants in VASP, 6 runs (97 to 100 atoms): 611 to 1,380 s each on 16 vCPUs (AMD EPYC, Intel Xeon).", "HSE06 levels in VASP, 4 runs (100 atoms): 140 to 184 s each on 16 vCPUs (AMD EPYC, Intel Xeon).", "r²SCAN optical spectrum in VASP, 4 runs (100 atoms): 410 to 607 s each on 16 vCPUs (AMD EPYC)."]}